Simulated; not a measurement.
{"formula": "YBi2Cu2O4Se2", "space_group": "I4/mmm", "property": "relaxed structure and formation energy", "method": {"name": "r²SCAN", "program": "dft", "known_error": "On layered and molecular crystals in our tests, it missed measured formation enthalpies by 0.09 eV per atom on average, and without dispersion forces made volumes 4% too large. Its competing phases and elements may have used any of our builds. Put on one zero, their energies agreed within 0.13 meV per atom in nine of ten, but about one magnetic run in fifty ended in another state."}, "notes": ["A learned potential took the relaxation's first steps, and DFT finished it. No distortion of lower symmetry was looked for, except any that an order of spins or orbitals brings, so the crystal may be unstable against one.", "The values with spin–orbit coupling rest on a further run, with no atom moved. All the others leave it out. In our tests on four compounds of Pb, formation energies lay 0.12 eV per atom below measured enthalpies on average without the coupling, and 0.03 below with it.", "The hull is built from a list of measured and predicted phases of these elements, in the same method. Most of those were relaxed by a learned potential and then loosely by DFT, which in a few left the potential's cell as it was.", "In our tests the cohesive energies of 22 transition metals missed by 0.4 eV per atom on average, and a compound carries its elements' errors in proportion.", "Without spin–orbit coupling, which lowers free atoms of Tl, Pb, Bi and Po, the cohesive energy is too high.", "The states at the Fermi level are averaged over about 0.1 eV.", "Our list of phases has no other structure of this formula, so none was compared."], "values": {"formation_energy_eV_per_atom": -1.539, "energy_above_hull_meV_per_atom": 0, "cohesive_energy_eV_per_atom": 4.53, "band_gap_eV": 0.0, "states_at_fermi_level_per_eV_per_atom": 0.21, "unenhanced_sommerfeld_coefficient_mJ_per_K2_per_mol_of_atoms": 0.49, "density_g_per_cm3": 7.65, "volume_Å3_per_atom": 16.88, "magnetic_order": "none", "formation_energy_with_spin_orbit_eV_per_atom": -1.461, "band_gap_with_spin_orbit_eV": 0.0, "states_at_fermi_level_with_spin_orbit_per_eV_per_atom": 0.21, "dimensions_of_bonding": 2, "is_polar": false, "nearest_neighbours_Å": {"Bi–O": 2.23, "Y–O": 2.37, "Cu–Se": 2.45}, "neighbours": {"Y": "8 O at 2.37 Å [YO₈ cube]", "Bi": "4 O at 2.23 Å and 4 Se at 3.52 Å", "Cu": "4 Se at 2.45 Å and 4 Cu at 2.73 Å [CuSe₄ tetrahedron, angles 104 to 112°]", "O": "2 Bi at 2.23 Å and 2 Y at 2.37 Å", "Se": "4 Cu at 2.45 Å and 4 Bi at 3.52 Å"}, "shortest_distances_of_other_pairs_Å": {"Y–Bi": 3.7, "Y–Y": 3.86, "Bi–Bi": 3.86}, "lowest_mixture_of_other_formulas": [{"formula": "Y3Bi5O12", "space_group": "I-43m", "share_of_atoms": 0.364, "formation_energy_eV_per_atom": -2.28, "structure_is_by_analogy": true}, {"formula": "Cu3Se2", "space_group": "P-42_1m", "share_of_atoms": 0.227, "formation_energy_eV_per_atom": -0.191, "structure_is_from": "the Materials Project"}, {"formula": "Bi2O2Se", "space_group": "I4/mmm", "share_of_atoms": 0.227, "formation_energy_eV_per_atom": -1.048, "structure_is_from": "the Materials Project"}, {"formula": "CuSe", "space_group": "P-3m1", "share_of_atoms": 0.091, "formation_energy_eV_per_atom": -0.203, "structure_is_from": "our own calculations"}, {"formula": "Y2O3", "space_group": "Ia-3", "share_of_atoms": 0.091, "formation_energy_eV_per_atom": -3.871, "structure_is_from": "the Materials Project"}], "energy_above_that_mixture_meV_per_atom": -57}, "measured": ["Measured at an unlisted temperature: a = 3.865 Å and c = 24.428 Å (Chemical Communications, page 912, 2002; COD 7117792). The relaxed volume is 1.8% larger. In the measured cell, the relaxed fractional coordinates put every atom within 0.06 Å of its measured place.", "The measured Debye temperature is 239 K, from the low-temperature heat capacity, on a polycrystal (Tan et al., arXiv:1403.7892, 2014).", "The measured Sommerfeld coefficient is 3.6 ± 0.8 mJ/K² per mole of formula units, in a sample slightly short of selenium, at a low temperature, from the heat capacity, on a polycrystal (Tan et al., arXiv:1403.7892, 2014).", "Measured: Sommerfeld coefficient 0.327 mJ/(K² mol of atoms) (give or take 0.8, in a sample slightly short of selenium, at a low temperature, from the heat capacity, on a polycrystal).", "Measured: volume 16.58 Å³/atom (diffraction)."], "structure": {"cell": {"a": 3.865, "c": 24.869}, "sites": [["Y", "2a", 0, 0, 0], ["Bi", "4e", 0, 0, 0.3998], ["Cu", "4d", 0, 0.5, 0.25], ["O", "8g", 0, 0.5, 0.0555], ["Se", "4e", 0, 0, 0.1896]], "relaxed_in": "r²SCAN", "before_relaxation": {"source": "a measured one from the Crystallography Open Database", "space_group": "I4/mmm", "cell": {"a": 3.865, "c": 24.428}, "sites": [["Y", "2a", 0, 0, 0], ["Bi", "4e", 0, 0, 0.3975], ["Cu", "4d", 0, 0.5, 0.25], ["O", "8g", 0, 0.5, 0.0568], ["Se", "4e", 0, 0, 0.1875]]}}, "notes_on_the_results": {"notes": ["Through its 8 O, Y shares edges with 4 Y and 8 Bi. Through its 4 O and 4 Se, Bi shares faces with 4 Bi, edges with 4 Y and 4 Cu, and corners with 4 Bi and 8 Cu. Through its 4 Se, Cu shares edges with 4 Bi and 4 Cu, and corners with 8 Bi and 4 Cu (Cu–Se–Cu 104°).", "The strongest bonds, judged by their lengths, form layers, and the shortest contact between those is Bi–Se at 3.52 Å. The longer bonds between the layers would make it count as three-dimensional if all were about 0.1 Å shorter, so calling it layered says little about how firmly the layers hold.", "The formation energy is relative to hcp Y (ferromagnetic in r²SCAN, unlike the real metal; the moments lower that metal by about 40 meV per Y atom), rhombohedral Bi, fcc Cu, O₂ molecules and trigonal Se.", "The relaxed crystal is itself among the listed phases, one from the Materials Project, and the Materials Project or the COD lists a sample in its space group.", "No lower state came from starting with parallel or opposed spins.", "Its Fermi level lies about 0.4 eV below a gap of about 0.5 eV, with 1 hole between them for every 11 atoms."]}, "run_times": {"relaxation_and_ground_state": ["r²SCAN single point, 7 runs (11 atoms): from 7 s (200 k-points, light settings) to 17 s (243 k-points, spin-polarised, light settings) on 4 vCPUs (AMD EPYC), summing to 83 s.", "r²SCAN single point, 3 runs (22 atoms, 100 k-points, spin-polarised, light settings): 13 to 17 s each on 16 vCPUs (AMD EPYC), summing to 46 s.", "r²SCAN relaxation, 2 runs (11 atoms): 9 s (200 k-points, 6 steps) and 11 s (484 k-points, 4 steps) on 16 vCPUs (AMD EPYC).", "r²SCAN single point with band energies (11 atoms, 256 k-points, bands at 119 k-points): 10 s on 16 vCPUs (AMD EPYC).", "r²SCAN single point with density of states (11 atoms, 144 k-points, 1,152-point k-mesh for the density of states): 8 s on 16 vCPUs (AMD EPYC).", "r²SCAN+SOC single point with density of states (11 atoms, 144 k-points, 1,152-point k-mesh for the density of states): 16 s on 16 vCPUs (AMD EPYC).", "Together these used 32 vCPU-minutes."]}}